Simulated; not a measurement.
{"formula": "C5H6N4", "space_group": "P-1", "property": "electric field gradients and quadrupole couplings", "method": {"name": "r²SCAN+rVV10", "program": "dft", "known_error": "In our tests on 74 crystals, 83 quadrupole couplings of various elements lay typically 10% from the measured ones, and within 25% four times in five, though small ones can be far off."}, "notes": ["The gradients are for atoms at rest. Vzz is the tensor's principal value of largest size. A coupling is the size of eQVzz/h, for the isotope's tabulated quadrupole moment Q (Stone, IAEA, INDC(NDS)-0833, 2021). A site's number counts its element's sites in the structure's order.", "Our tests had no ²H, and no ¹⁴N in a molecule. Where water or a CH₃, NH₃ or NH₄ group turns, a measured coupling is an average, and can be far smaller.", "The remaining notes are on the crystal's structure and ground state.", "In a crystal of molecules, the gap in r²SCAN+rVV10 was typically 35 to 45% narrower than by G₀W₀ in our tests."], "structure": {"cell": {"a": 5.395, "b": 6.936, "c": 7.563, "alpha": 86.26, "beta": 73.18, "gamma": 81.88}, "sites": [["C", "2i", -0.0024, 0.3385, 0.2456], ["C", "2i", 0.0129, 0.7292, 0.5598], ["C", "2i", 0.0189, 0.8333, 0.2139], ["C", "2i", 0.2036, 0.1256, 0.6397], ["C", "2i", 0.2398, 0.7406, 0.2565], ["H", "2i", 0.0186, 0.8681, 0.0726], ["H", "2i", 0.2318, 0.5046, 0.9], ["H", "2i", 0.3608, 0.2659, 0.1691], ["H", "2i", 0.3829, 0.0477, 0.6603], ["H", "2i", 0.3863, 0.5605, 0.6684], ["H", "2i", 0.423, 0.7084, 0.1498], ["N", "2i", 0.2076, 0.177, 0.4658], ["N", "2i", 0.2149, 0.3275, 0.1149], ["N", "2i", 0.233, 0.5876, 0.7821], ["N", "2i", 0.2384, 0.6868, 0.4297]], "relaxed_in": "r²SCAN+rVV10", "starting_structure": "a measured one from the Crystallography Open Database"}, "values": {"sites": {"C1": {"Vzz_1e21_V_per_m2": 3.03, "asymmetry": 0.48}, "C2": {"Vzz_1e21_V_per_m2": 2.67, "asymmetry": 0.49}, "C3": {"Vzz_1e21_V_per_m2": 3.11, "asymmetry": 0.08}, "C4": {"Vzz_1e21_V_per_m2": 3.93, "asymmetry": 0.54}, "C5": {"Vzz_1e21_V_per_m2": 3.94, "asymmetry": 0.56}, "H1": {"Vzz_1e21_V_per_m2": 2.91, "asymmetry": 0.06, "isotope": "2H", "quadrupole_coupling_size_MHz": 0.201, "highest_NQR_line_MHz": 0.154}, "H2": {"Vzz_1e21_V_per_m2": 2.81, "asymmetry": 0.2, "isotope": "2H", "quadrupole_coupling_size_MHz": 0.194, "highest_NQR_line_MHz": 0.155}, "H3": {"Vzz_1e21_V_per_m2": 3.5, "asymmetry": 0.06, "isotope": "2H", "quadrupole_coupling_size_MHz": 0.242, "highest_NQR_line_MHz": 0.185}, "H4": {"Vzz_1e21_V_per_m2": 2.68, "asymmetry": 0.06, "isotope": "2H", "quadrupole_coupling_size_MHz": 0.185, "highest_NQR_line_MHz": 0.142}, "H5": {"Vzz_1e21_V_per_m2": 3.51, "asymmetry": 0.16, "isotope": "2H", "quadrupole_coupling_size_MHz": 0.242, "highest_NQR_line_MHz": 0.191}, "H6": {"Vzz_1e21_V_per_m2": 2.67, "asymmetry": 0.07, "isotope": "2H", "quadrupole_coupling_size_MHz": 0.185, "highest_NQR_line_MHz": 0.142}, "N1": {"Vzz_1e21_V_per_m2": -9.5, "asymmetry": 0.29, "Vzz_axis": "at 58° to its shortest bond (to C)", "isotope": "14N", "quadrupole_coupling_size_MHz": 4.69, "highest_NQR_line_MHz": 3.86}, "N2": {"Vzz_1e21_V_per_m2": -5.2, "asymmetry": 0.47, "Vzz_axis": "at 52° to the line to its nearest atom, an H", "isotope": "14N", "quadrupole_coupling_size_MHz": 2.57, "highest_NQR_line_MHz": 2.23}, "N3": {"Vzz_1e21_V_per_m2": -6.53, "asymmetry": 0.36, "Vzz_axis": "at 82° to the line to its nearest atom, an H", "isotope": "14N", "quadrupole_coupling_size_MHz": 3.23, "highest_NQR_line_MHz": 2.71}, "N4": {"Vzz_1e21_V_per_m2": -9.3, "asymmetry": 0.27, "Vzz_axis": "at 58° to its shortest bond (to C)", "isotope": "14N", "quadrupole_coupling_size_MHz": 4.6, "highest_NQR_line_MHz": 3.76}}}, "ground_state": {"method": "r²SCAN+rVV10", "program": "dft", "energy_above_hull_meV_per_atom": 177, "magnetic_order": "none"}, "notes_on_the_results": {"notes": ["By Löwdin's projections, N1's p orbital along the axis of Vzz holds 1.61 electrons, and the two across it 1.15 each on average; N3's p orbital along the axis of Vzz holds 1.65 electrons, and the two across it 1.29 each on average; N4's p orbital along the axis of Vzz holds 1.61 electrons, and the two across it 1.15 each on average. These counts move charge from anions to cations, so they compare only between sites with like neighbours, and to about 0.03 electron. In our tests such counts followed large changes of a gradient, but not always those of about 10%.", "The remaining notes are on the crystal's structure and ground state.", "Its volume ends 8% smaller than in the measured structure from which it began. The calculation leaves out thermal and zero-point expansion."]}, "run_times": {"this_property": ["r²SCAN+rVV10 single point with electric field gradients (30 atoms, 168 k-points): 7 s on 16 vCPUs (AMD EPYC).", "r²SCAN+rVV10 single point (30 atoms, 168 k-points): 24 s on 16 vCPUs (Intel Xeon).", "Together these used 8.3 vCPU-minutes."]}}